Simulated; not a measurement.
{"formula": "Ru3Sn7", "space_group": "Im-3m", "property": "relaxed structure and ground state", "method": {"name": "HSEsol", "program": "dft", "in_general": "The crystal is relaxed with density functional theory in a plane-wave PAW code, using HSEsol, a hybrid of PBEsol with a quarter of exact exchange at short range, with spin. DFT starts from a learned potential's guess (PET-MAD or PET-OMat) where that lies near the starting structure, and from the starting structure too where the guess goes far. A few collinear magnetic orders are tried wherever a moment survives, and the relaxation keeps the starting symmetry unless such an order lowers it. All this is at 0 K, for perfectly ordered crystals, without zero-point energy, spin–orbit coupling, a Hubbard U or long-range dispersion forces. Here r²SCAN relaxes each crystal first and searches its magnetic orders. HSEsol then relaxes it again on a coarser k-mesh, and its energy is corrected to the usual mesh by the change that r²SCAN shows between the two. In HSE06, where we tested it, that leaves an error of about 2 meV per atom in an insulator, and up to 20 in a metal. Where both functionals give a crystal no moments and a gap of over 0.15 eV, and r²SCAN shows that the coarser mesh displaces its structure, that is corrected in the same way.", "caveats": ["HSEsol keeps HSE06's screening length, which HSE06's authors chose partly by its agreement with 13 solids' measured band gaps."]}, "notes": ["HSEsol began from r²SCAN's result, and ran on a coarser k-mesh. Its energy is corrected to the usual mesh by the change that r²SCAN shows between the two, which in a metal leaves it uncertain by 5 to 20 meV per atom."], "structure": {"cell": {"a": 9.266}, "sites": [["Ru", "12e", 0.345, 0, 0], ["Sn", "12d", 0.25, 0, 0.5], ["Sn", "16f", 0.1608, 0.1608, 0.1608]], "relaxed_in": "HSEsol", "starting_structure": "a measured one from the Crystallography Open Database", "before_relaxation": {"space_group": "Im-3m", "cell": {"a": 9.353}, "sites": [["Ru", "12e", 0.3451, 0, 0], ["Sn", "12d", 0.25, 0, 0.5], ["Sn", "16f", 0.1611, 0.1611, 0.1611]]}}, "values": {"volume_Å3_per_atom": 19.89, "density_g_per_cm3": 9.47, "formation_energy_eV_per_atom": -0.311, "band_gap_eV": 0.0, "magnetic_order": "none"}, "measured": ["Measured at an unlisted temperature: a = 9.353 Å (Eriksson and Lanner, Acta Crystallographica E, 2001; COD 2200583). The relaxed volume is 2.8% smaller. In the measured cell, the relaxed fractional coordinates put every atom within 0.01 Å of its measured place."], "notes_on_the_results": {"notes": ["Relaxed Ru₃Sn₇: space group Im-3m, 20 atoms in the primitive cell, 19.89 Å³ per atom, 9.47 g/cm³", "Neighbours: Ru has 8 Sn (4 at 2.71 and 4 at 2.73 Å) and 1 Ru at 2.87 Å. Sn1 has 4 Ru at 2.73 Å and 4 Sn at 3.28 Å. Sn2 has 3 Ru at 2.71 Å and 4 Sn (1 at 2.86 and 3 at 2.98 Å).", "Formation energy: −0.311 eV per atom, from hcp Ru (space group P6_3/mmc) and grey Sn (space group Fd-3m).", "Magnetism: no moments. No lower state with moments came from a search in r²SCAN, or from a start with high spins in HSEsol.", "r²SCAN had relaxed the crystal to 20.74 Å³ per atom.", "Band gap (HSEsol): none, as the valence and conduction bands overlap, by at least 0.41 eV."]}, "run_times": {"this_calculation": ["r²SCAN single point, 7 runs (20 atoms): from 6 s (3×3×3 k-mesh) to 16 s (6×6×6 k-mesh) on 4 vCPUs, summing to 96 s.", "r²SCAN relaxation, 2 runs (20 atoms, 4 steps): 8 s (4×4×4 k-mesh) and 9 s (5×5×5 k-mesh) on 16 vCPUs (AMD EPYC).", "HSEsol single point (20 atoms, 3×3×3 k-mesh): 2.2 min on 16 vCPUs (Intel Xeon).", "HSEsol single point, 2 runs (20 atoms, 3×3×3 k-mesh, spin-polarised): 57 s to 2.1 min each on 32 vCPUs (AMD EPYC).", "HSEsol relaxation (20 atoms, 3×3×3 k-mesh, 5 steps): 7.8 min on 16 vCPUs (Intel Xeon).", "r²SCAN single point with band energies (20 atoms, 5×5×5 k-mesh, bands at 29 k-points): 16 s on 16 vCPUs (Intel Xeon).", "HSEsol single point with band energies (20 atoms, 32 k-points, bands at 6 k-points): 5.5 min on 16 vCPUs (Intel Xeon).", "Together these used 6.0 vCPU-hours."]}}